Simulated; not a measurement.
{"property": "adsorption energy", "adsorbate": "BuSH", "adsorbate_name": "butanethiol", "adsorbate_formula": "C4H10S", "surface": "bare monoclinic ZrO₂(-111)", "series": ["Adsorption of H2S and the thiols, RSH, on bare monoclinic ZrO₂(-111), changing the group R", "Adsorption of BuSH on bare oxides, changing the oxide"], "definition": "The energy of the slab with one adsorbate, less those of the relaxed clean slab and the free adsorbate, so that a negative one means binding. It has no zero-point, thermal or spin–orbit term.", "method": "Plane-wave PAW DFT, with a dipole correction and Gaussian smearing of 0.01 eV, extrapolated to none. r²SCAN+rVV10 relaxed the slabs at a cutoff of 570 eV with the Γ point. rev-vdW-DF2, RPBE-D3, HSE06-D3 and ωB97M-V are self-consistent single points on those structures, at 510 eV (570 for ωB97M-V). D3 is the dftd3 library's, with zero damping for RPBE and Becke–Johnson damping for HSE06. The free adsorbate is in a box, at Γ, relaxed from a conformer that the learned potential OrbMol chose. The DFT code's cutoffs are the middle of a smooth edge, and its single points have its search for lower electronic states. The slab's runs have no spin, and that with the adsorbate was tested for a magnetic state.", "slab": "The slab was cut from the bulk crystal, with 3 trilayers, of which the lowest is held. Its back is bare and relaxed. Its cell has 72 O and 36 Zr, and one adsorbate on one side, which is 0.75 per nm².", "search": "The learned potential PET-MAD with D3 and another learned potential proposed poses from 240 starts and 48 further moves. DFT took a few steps in 11 trials, and went on to relax 5. The search was for the whole molecule, and didn't look for its reactions, whose products may lie much lower. Starts were put in contact, so a barrier may lie between the gas and a structure here.", "known_errors": "Against 25 measured energies of small molecules on bare MgO, TiO₂ and ZnO, r²SCAN+rVV10 passed our check. It missed them by 0.12 eV on average (20% of their mean), always binding too strongly, and changes between like cases by 0.08 eV (23%). The other methods' errors in the energies were 9% in rev-vdW-DF2, 17% in RPBE-D3, 24% in HSE06-D3 and 19% in ωB97M-V. None of those adsorbates had S, so this case counts as unchecked. In 76 adsorptions of molecules on silicon and, less often, its oxide and nitride, mostly weak ones, the mean differences from our values corrected to CCSD(T) were 8% (0.05 eV) for r²SCAN+rVV10, 10% for rev-vdW-DF2, 12% for ωB97M-V, 15% for RPBE-D3 and 17% for HSE06-D3. In 70 random cases, two searches that were at least as thorough as this one differed by over 0.05 eV in five (by up to 1.2 eV, or about 50%), and in a sixth only one of them found a minimum with the molecule whole. So a lower structure is missed in a few per cent or more. In 25 cases, 1.3 to 2 times the area moved the energy by 0.02 eV on average (1%), and 0.19 at most. In 27 cases on nine crystalline faces, a slab half as thick again moved it by 0.01 eV on average (1%) and 0.08 at most, but on rutile TiO₂(110) the thickness moved it by up to 0.3 eV (12%).", "adsorption_energy_eV": {"r²SCAN+rVV10": -1.26, "rev-vdW-DF2": -1.11, "RPBE-D3": -1.1, "HSE06-D3": -1.4, "ωB97M-V": -1.26}, "agreement": "The 5 functionals agree on the sign. They span 0.30 eV, or 24% of r²SCAN+rVV10's value.", "lower_product_from_another_start": {"about": "So in r²SCAN+rVV10 the whole adsorbate is at best metastable. The barrier to this wasn't calculated and may be high, and other products may lie lower.", "binding": "It is split into C4H9S (bonded to the surface's Zr) and H (bonded to the surface's O). Within the adsorbate 1 S–H bond opened.", "energy_from_the_same_zero_eV": {"r²SCAN+rVV10": -1.76, "rev-vdW-DF2": -1.48, "RPBE-D3": -1.33, "HSE06-D3": -1.95, "ωB97M-V": -1.83}}, "log10_of_the_desorption_rate_per_s": {"about": "Only an estimate, which takes the binding energy for the barrier. Its prefactor of 1e16 per second is assumed, and could be off by two or three powers of ten. Each 0.1 eV of error in the energy is about another, and r²SCAN+rVV10 mostly binds too strongly, so the true rate is probably higher, and may lie outside the range. A reaction may come first.", "150 °C": {"r²SCAN+rVV10": 1, "range_over_the_functionals": [-1, 3]}, "300 °C": {"r²SCAN+rVV10": 5, "range_over_the_functionals": [4, 6]}}, "in_r²SCAN+rVV10": {"geometry": {"about": "A bond here is a distance within 0.4 Å of the sum of two covalent radii, or 0.3 Å with H.", "binding": "Its S is bonded to 1 Zr of the surface. It donates 1 hydrogen bond.", "bonds_to_the_surface": {"adsorbate S (which had bonds to 1 C and 1 H) to surface Zr (which had bonds to 6 O)": {"ang": [2.82], "bond_index_ICOBI": [0.36]}}, "hydrogen_bonds_ang": [{"adsorbate S–H···O": 1.91}], "height_of_its_lowest_S_over_the_outermost_O_ang": 1.6, "its_most_changed_bonds_free_and_adsorbed_ang": {"S–H": [[1.343, 1.371]]}, "angles_free_and_adsorbed_deg": {"at its bonded S": [[96.6], [97.6]]}, "largest_move_in_the_slab_but_for_H_ang": {"O": 0.16}, "shortest_distance_to_its_periodic_images_ang": 5.81}, "parts_of_the_energy_eV": {"straining_the_slab": 0.16, "straining_the_adsorbate": 0.06, "between_its_periodic_images_without_the_slab": 0.0, "joining_the_two_in_those_shapes": -1.48}, "rVV10's_term_within_the_whole_eV": -0.44, "bader_charges_e": {"net_on_the_adsorbate's_atoms": 0.04, "at_its_closest_bonds_before_and_after": {"adsorbate S (which had bonds to 1 C and 1 H)": [0.0, -0.16], "surface Zr (which had bonds to 6 O)": [2.65, 2.64]}}, "dipole_of_the_free_adsorbate_debye": 1.87, "shift_of_the_vacuum_level_on_adsorption_eV": -0.3, "structure": {"about": "In Å, from the slab's nearest atom, with z along the outward normal.", "cell_ang": [[11.97, 0.0, 0.0], [-4.981, 11.115, 0.0], [0.0, 0.0, 30.0]], "adsorbate": ["C 0.61 -7.12 3.11", "C 0.95 -5.75 2.55", "C -0.27 -4.84 2.46", "C 0.09 -3.44 1.98", "S -1.39 -2.46 1.60", "H 0.21 -7.04 4.12", "H -0.13 -7.61 2.47", "H 1.50 -7.76 3.14", "H 1.37 -5.86 1.54", "H 1.72 -5.26 3.16", "H -0.99 -5.29 1.77", "H -0.76 -4.77 3.44", "H 0.72 -3.49 1.08", "H 0.67 -2.90 2.74", "H -0.75 -1.35 1.11"], "nearest_atoms_of_the_slab": ["O 0.00 0.00 0.00", "O -0.63 -7.35 -0.01", "O -2.73 -0.86 -0.54", "Zr 1.07 -4.24 -1.46", "O -0.08 -2.42 -1.29", "O -0.84 -4.77 -0.92", "Zr -2.11 -3.01 -1.07", "O 2.95 -4.65 -0.55", "Zr -2.16 -6.46 -0.92", "Zr -1.50 0.97 -0.93", "Zr 1.14 -0.77 -1.47", "O 2.34 -8.25 -0.45", "O -3.31 -4.60 -0.45", "O 1.50 -6.25 -1.96", "Zr 3.55 -6.70 -1.16", "O 2.31 -2.66 -2.16", "O 3.00 -0.85 -0.45", "Zr 0.47 -8.16 -1.45"]}}, "orbital_levels_from_the_vacuum_eV": {"about": "A thin slab's edges differ from a thick crystal's, and may be those of either face. An empty level within 1.2 eV of the vacuum is left out.", "r²SCAN+rVV10": {"clean_slab_over_the_whole_zone": {"highest_filled": -6.85, "lowest_empty": -2.74}, "free_adsorbate": {"highest_filled": -5.72}, "with_the_adsorbate_on_the_mesh": {"highest_filled": -6.58, "lowest_empty": -2.41, "shares_of_those_on_the_adsorbate": [0.0, 0.0]}}, "HSE06": {"clean_slab_over_the_whole_zone": {"highest_filled": -7.54, "lowest_empty": -2.34}, "free_adsorbate": {"highest_filled": -6.34}, "with_the_adsorbate_on_the_mesh": {"highest_filled": -7.22, "lowest_empty": -2.03, "shares_of_those_on_the_adsorbate": [0.64, 0.0]}}}, "runs_below": "They are those on the slab with its adsorbate, and any that ran out of memory. The references' had like inputs, and are left out with their warnings. The first steps were stopped after six on purpose, which the DFT code can call a failure.", "run_times": ["relaxations with a learned potential, and not DFT (123 atoms): 39 s on one shared H100.", "search for poses with the learned potential PET-MAD-S 1.6.0 and D3 (123 atoms): 1,069 s on 16 vCPUs (Intel Xeon).", "r²SCAN+rVV10 first steps from several poses in the DFT code, 4 runs (123 atoms): 158 to 960 s each on 8 vCPUs (AMD EPYC, Intel Xeon).", "r²SCAN+rVV10 relaxation, 5 runs (123 atoms): 88 to 2,169 s each on 8 vCPUs (Intel Xeon).", "run in the DFT code that needed more memory, 5 runs: 277 to 945 s each on 8 vCPUs (Intel Xeon).", "r²SCAN+rVV10 single point, 3 runs (123 atoms): 225 to 411 s each on 16 vCPUs (AMD EPYC, Intel Xeon).", "rev-vdW-DF2 and RPBE single points, 2 runs (123 atoms): 101 to 105 s each on 8 vCPUs (Intel Xeon).", "HSE06 single point, 2 runs (123 atoms): 1,018 to 1,070 s each on 8 vCPUs (Intel Xeon).", "ωB97M-V single point, 2 runs (123 atoms): 783 to 1,602 s each on 16 vCPUs (AMD EPYC, Intel Xeon)."]}